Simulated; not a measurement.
{"formula": "LaFeO3", "space_group": "Pnma", "property": "relaxed structure and ground state", "method": {"name": "BLYP", "program": "dft", "in_general": "The crystal is relaxed with density functional theory in a plane-wave PAW code, using BLYP, a GGA functional, with spin. DFT starts from a learned potential's guess (PET-MAD or PET-OMat) where that lies near the starting structure, and from the starting structure too where the guess goes far. A few collinear magnetic orders are tried wherever a moment survives, and the relaxation keeps the starting symmetry unless such an order lowers it. All this is at 0 K, for perfectly ordered crystals, without zero-point energy, spin–orbit coupling, a Hubbard U or long-range dispersion forces."}, "values": {"volume_Å3_per_atom": 12.88, "density_g_per_cm3": 6.26, "formation_energy_eV_per_atom": -2.509, "band_gap_eV": 0.66, "least_direct_gap_eV": 0.66, "magnetic_order": "antiferromagnetic", "net_spin_moment_μB_per_formula_unit": 0.0, "largest_atomic_spin_moment_μB": 3.57}, "structure": {"cell": {"a": 5.752, "b": 7.973, "c": 5.616}, "sites": [["La", "4c", 0.047, 0.25, 0.4906], ["Fe", "4a", 0, 0, 0], ["O", "4c", 0.4767, 0.25, 0.5826], ["O", "8d", 0.2067, 0.5439, 0.7093]], "relaxed_in": "BLYP", "starting_structure": "a measured one from the Crystallography Open Database", "before_relaxation": {"space_group": "Pnma", "cell": {"a": 5.565, "b": 7.852, "c": 5.555}, "sites": [["La", "4c", 0.0289, 0.25, 0.4933], ["Fe", "4a", 0, 0, 0], ["O", "4c", 0.486, 0.25, 0.5741], ["O", "8d", 0.2173, 0.5394, 0.7182]]}}, "measured": ["Measured at 275 K: a = 5.565 Å, b = 7.852 Å and c = 5.555 Å (Dixon et al., Journal of Solid State Chemistry, 2015; COD 1561805). The relaxed volume is 6.1% larger. In the measured cell, the relaxed fractional coordinates put every atom within 0.11 Å of its measured place."], "notes_on_the_results": {"notes": ["Relaxed LaFeO₃: space group Pnma, 20 atoms in the primitive cell, 12.88 Å³ per atom, 6.26 g/cm³", "Neighbours: La has 8 O at 2.43 to 2.80 Å [2 more O at 3.24 to 3.32 Å]. Fe has 6 O (4 at 2.05 and 2 at 2.09 Å) [FeO₆ octahedron]. O1 has 2 Fe at 2.05 Å (153° apart) and 2 La at 2.43 and 2.53 Å. O2 has 2 Fe at 2.05 and 2.09 Å (153° apart) and 3 La (1 at 2.47, 1 at 2.68 and 1 at 2.80 Å). The shortest La–Fe distance is 3.28 Å, La–La 3.95 Å and Fe–Fe 3.99 Å.", "Formation energy: −2.509 eV per atom, from double hcp La (space group P6_3/mmc), ferromagnetic bcc Fe (space group Im-3m) and O₂ molecules.", "Magnetism: antiferromagnetic, with no net moment. Spins are opposed in all of the Fe–Fe pairs at 3.99 Å and in all at 4.02 Å. The spins form alternating (110) layers, 2.3 Å apart. The pairs that O bridges at over 140° are Fe–O–Fe at 3.99 Å (153°) and 4.02 Å (153°), all opposed. The moments within atomic spheres, whose radii are about 0.4 of each atom's shortest bond and so grow with it, are Fe ±3.57 μB.", "This is the lowest state found from 30 collinear starts. On one structure close to the final one, rougher runs with fewer k-points give the states these energies in meV per Fe, by the share of Fe–Fe pairs that are opposed: this order (all at 3.99 Å and all at 4.02 Å), −205; none at 3.99 Å and all at 4.02 Å, −106; half at 3.99 Å and half at 4.02 Å, −53; none at 3.99 Å and half at 4.02 Å, −44; parallel, 0. With each relaxed and with the full k-points, this state lies 156 meV per Fe below parallel spins. The list leaves out further states, from −37 up. In the list, the states at −106, −44 and 0 are metals.", "Band gap (BLYP): 0.66 eV, direct, at the zone-boundary point k = (0, 0.5, 0.5). Here k is in the reciprocal axes of the conventional cell."]}, "run_times": {"this_calculation": ["BLYP single point, 23 runs (20 atoms): from 9 s to 33 s (both of those: 72 k-points, spin-polarised, light settings) on 4 vCPUs, summing to 9.2 min.", "BLYP single point, 19 runs (spin-polarised): from 8 s (40 atoms, 36 k-points, light settings) to 22 s (40 atoms, 45 k-points, light settings) on 16 vCPUs, summing to 4.5 min.", "BLYP relaxation, 3 runs (20 atoms, spin-polarised): from 10 s (72 k-points, 6 steps) to 1.9 min (150 k-points, 8 steps) on 16 vCPUs, summing to 2.5 min.", "BLYP single point with band energies, 2 runs (20 atoms, 150 k-points, spin-polarised): 17 s (bands at 51 k-points) and 19 s (bands at 163 k-points) on 16 vCPUs (AMD EPYC).", "Together these used 2.6 vCPU-hours."]}}